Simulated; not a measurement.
{"material": "amorphous Hf₅₀Si₄₀Nb₁₀ oxide", "nominal_atomic_percent": {"Hf": 16.39, "Nb": 3.28, "O": 67.21, "Si": 13.11}, "how_its_cells_were_made": "The learned potential PET-MAD-S 1.6 cooled 6 melts of about 101 atoms (starting temperature 4000 to 4500 K) at 89 to 99 K/ps, with its pressure corrected to DFT's, to 45% of their starting temperature, and then to 300 K in a few ps. VASP, in r²SCAN+rVV10 without spin, then relaxed each glass's atoms and volume at 0 K. Springs kept the hot anions from pairing. So fast a quench leaves more disorder than a real glass has, and the composition may really crystallise or unmix.", "cell": "Number 4 of 6. One cell's values scatter about the glass's.", "atoms_in_the_cell": {"Hf": 17, "Nb": 4, "O": 70, "Si": 13}, "structure": {"method": "A learned potential's quench, last relaxed in r²SCAN+rVV10 by our DFT code.", "cubic_cell_side_angstrom": 11.114, "positions_angstrom": {"Hf": [[5.91, 1.79, 5.4], [10.93, 5.26, 4.77], [1.07, 5.02, 7.76], [10.32, 10.05, 0.3], [9.47, 5.71, 9.77], [0.37, 2.17, 6.16], [7.61, 5.83, 4.14], [11.08, 6.92, 1.77], [2.57, 6.38, 3.09], [0.26, 9.97, 7.74], [8.42, 0.38, 9.37], [4.94, 7.27, 6.1], [7.01, 8.22, 10.01], [2.43, 1.66, 9.04], [2.98, 10.85, 5.89], [3.22, 2.44, 3.45], [8.91, 10.67, 5.68]], "Nb": [[9.22, 2.37, 3.93], [8.44, 4.06, 6.6], [5.77, 7.93, 2.42], [6.02, 10.19, 7.15]], "O": [[8.58, 7.39, 8.68], [2.62, 7.19, 10.18], [9.7, 8.93, 6.84], [9.34, 3.33, 10.75], [10.41, 10.49, 9.43], [1.95, 0.22, 7.68], [4.18, 2.92, 5.4], [10.55, 4.3, 6.6], [4.44, 5.36, 6.24], [0.76, 2.1, 10.22], [9.93, 8.79, 2.0], [3.44, 10.66, 1.71], [2.02, 1.38, 5.14], [6.56, 2.62, 7.14], [5.09, 6.36, 9.81], [11.09, 3.04, 4.39], [3.28, 4.53, 3.8], [0.76, 6.66, 6.19], [10.02, 5.91, 0.52], [6.71, 1.37, 9.4], [4.91, 2.81, 2.49], [8.29, 9.6, 10.52], [2.88, 0.64, 10.64], [9.55, 2.71, 2.11], [6.99, 8.22, 6.75], [0.81, 10.86, 0.99], [1.89, 4.43, 5.85], [5.37, 9.62, 3.1], [3.13, 7.27, 5.03], [2.85, 5.21, 8.59], [2.86, 9.87, 4.13], [6.9, 11.1, 5.49], [10.9, 4.29, 9.21], [9.66, 1.84, 8.72], [8.68, 9.14, 4.41], [7.16, 2.66, 1.06], [5.46, 4.6, 0.63], [2.2, 1.79, 1.95], [6.85, 4.72, 2.76], [6.94, 4.81, 5.75], [9.12, 2.27, 6.06], [0.76, 5.3, 3.02], [9.07, 4.42, 4.5], [1.35, 2.9, 7.76], [7.69, 7.5, 2.57], [7.31, 2.34, 4.11], [5.93, 9.49, 8.89], [9.04, 0.82, 0.31], [10.7, 0.29, 6.42], [0.18, 8.26, 11.05], [1.45, 8.93, 8.84], [9.7, 6.75, 3.6], [9.52, 0.57, 4.02], [5.99, 7.08, 4.34], [6.07, 8.29, 0.62], [1.54, 9.24, 6.15], [4.77, 0.51, 6.86], [4.01, 7.49, 7.85], [4.65, 9.32, 6.09], [4.26, 2.36, 8.71], [0.21, 6.62, 9.03], [7.97, 10.67, 7.61], [8.46, 4.59, 8.32], [4.35, 6.84, 2.26], [6.19, 3.99, 9.33], [4.39, 0.73, 4.07], [1.85, 6.9, 1.4], [7.45, 6.05, 10.52], [1.04, 7.71, 3.83], [8.88, 6.42, 6.13]], "Si": [[1.6, 7.83, 5.35], [10.53, 2.78, 9.7], [8.57, 7.72, 7.06], [2.27, 0.46, 1.0], [9.02, 8.21, 3.2], [6.07, 5.18, 10.38], [4.0, 10.47, 3.19], [8.72, 2.36, 0.79], [5.87, 2.56, 8.67], [3.63, 6.55, 9.08], [3.48, 4.39, 5.47], [6.09, 3.65, 1.8], [1.14, 7.74, 9.83]]}}, "density": {"method": "The volume that VASP's r²SCAN+rVV10 gave after the learned potential's quench.", "known_error": "It was 4% from the measured density (root mean square) in 45 oxide glasses and dense films.", "g_per_cm3": 5.92}, "thermal_conductivity": {"method": "Calculated by the harmonic theory of Allen and Feldman, in r²SCAN+rVV10 without spin, by our plane-wave PAW DFT code. That relaxed the cell's atoms again at its volume, to 0.003 eV/Å, and found its force constants by perturbation theory, at 500 eV and Γ. They were interpolated to 4×4×4 wavevectors, with the long-ranged forces of the Born charges. A mode's diffusivity sums its couplings to the others by the heat flux, and we gave that sum's delta function a Gaussian's standard deviation of 1.2 meV, which is four spacings of the lower half of the modes. The modes have Bose–Einstein statistics, and the structure is frozen at every temperature. Anharmonicity, the long free paths of sound waves, any electrons' heat and a film's interfaces are left out.", "known_error": "It usually reads low, and it failed its check on films. For about 55 bulk oxide glasses at room temperature, it gave a median 0.8 of the measured value, and 0.65 to 1.1 for eight in ten. About a quarter of those were measured as diffusivities, which we multiplied by our own heat capacities. For 19 oxide and nitride films the median was 0.8 too, but that range was 0.5 to 1.6, and it predicted the changes between one laboratory's films no better than assuming none. In–Zn and In–Ga–Zn oxides read 0.45 to 0.75, and no oxide of Hf or Zr could be checked. Other temperatures are nearly unchecked, and the cold values can be much lower still, as Si₃N₄'s was at 100 K.", "cautions": ["Some of these results are doubtful; see the notes after them."], "at_300_k_w_per_m_k": 0.659, "along_x_y_and_z_at_300_k_w_per_m_k": [0.657, 0.64, 0.679], "by_temperature_w_per_m_k": {"100 K": 0.343, "150 K": 0.46, "200 K": 0.546, "250 K": 0.61, "300 K": 0.659, "400 K": 0.725, "500 K": 0.765, "600 K": 0.79}, "notes_on_the_results": {"cautions": ["In this cell, some interpolated modes away from Γ are imaginary, and are left out.", "In this cell, halving or doubling the Gaussian changes the value at 100 K by 17%.", "It had an imaginary mode of 4.2 cm⁻¹ at Γ, and was pushed along that and relaxed again."]}}, "dielectric_response": {"method": "Perturbation theory in r²SCAN+rVV10 by our DFT code, on a shifted 2×2×2 mesh, with the ions' part from the harmonic modes at Γ. One soft mode can dominate that part in a cell.", "known_error": "These weren't themselves checked against measurements. In 356 oxide cells both constants were a median 2% above those of a method in VASP, whose static constant erred by about 25% against measured oxides. That one was 1.6 to 1.8 times too high for five of nine films with much La or Zr, and only 0.4 to 0.6 of the four highest measured constants, those of Nb₂O₅, SrTa₂O₆, LaLuO₃ and a bismuth borate.", "electronic_dielectric_constant": 3.48, "static_dielectric_constant": 13.1, "mean_born_charges_e": {"Hf": 4.84, "Nb": 5.32, "O": -2.15, "Si": 3.63}}, "run_times": ["r²SCAN+rVV10 relaxation, perturbation theory with a field and Allen–Feldman sums in our DFT code (104 atoms): 1,570 s on 16 vCPUs (AMD EPYC)."]}